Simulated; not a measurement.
{"formula": "SrPd3O6", "space_group": "Cmmm", "property": "Bader charges", "method": {"name": "r²SCAN, with Bader's analysis of the density", "program": "our DFT code", "known_error": "In our tests on over 100 crystals, our DFT code's and VASP's mean charges of an element differed by 0.01 e in the median, and by about 0.3 e at most, in perchlorates, where our DFT code's match a calculation with all the electrons."}, "notes": ["Sites are numbered by element in the order of the structure's list, and are given only where an element's atoms differ by 0.05 e or more.", "A Bader charge is not an oxidation state: in a salt it's usually smaller, and in an alloy it also counts how the atoms share the space.", "Our own script averages the atoms' charges, and gives any maximum of the density on a bond between two like atoms of a non-metal or metalloid to those atoms.", "Electrons between the atoms, as in an electride, count as an atom's unless the density has a maximum there."], "caution": "The crystal's structure or ground state is in some doubt; see the notes after the results.", "values": {"mean_charges_e": {"Sr": 1.61, "Pd": 1.32, "O": -0.93}, "charges_of_unlike_sites_e": {"Pd1": 1.0, "Pd2": 1.48, "O1": -1.01, "O2": -0.89}, "mean_basin_volumes_Å3": {"Sr": 14.8, "Pd": 13.1, "O": 11.2}}, "structure": {"cell": {"a": 7.314, "b": 10.38, "c": 3.192}, "sites": [["Sr", "2a", 0, 0, 0], ["Pd", "2b", 0.5, 0, 0], ["Pd", "4f", 0.25, 0.25, 0.5], ["O", "4j", 0, 0.1751, 0.5], ["O", "8p", 0.201, 0.3695, 0]], "relaxed_in": "r²SCAN", "starting_structure": "a calculated one, made by putting other elements into a structure from the Materials Project or the Crystallography Open Database and relaxing it with the learned potential PET-OMat"}, "ground_state": {"method": "r²SCAN", "program": "our DFT code", "energy_above_hull_meV_per_atom": 0, "magnetic_order": "none"}, "notes_on_the_results": {"notes": ["The remaining notes are on the crystal's structure and ground state.", "The ground state's bands, in r²SCAN, touch or overlap only slightly, and that functional can close a real gap."]}, "run_times": {"this_property": ["Our DFT code, r²SCAN single point with Bader charges (10 atoms, 720 k-points): 29 s on 4 vCPUs (AMD EPYC)."]}}